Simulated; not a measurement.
{"formula": "Hg4AsI5", "space_group": "Cmce", "property": "effective masses", "method": {"name": "r²SCAN+rVV10 without spin–orbit coupling or phonons, as the bare bands' conductivity masses, averaged over each edge's carriers at 300 K", "program": "The DFT code and BoltzTraP2 26.3.1", "known_error": "In our tests against HSE06 with spin–orbit coupling, r²SCAN's mean masses were 8% off for the electrons of 12 semiconductors and 13% off for the holes of nine, which were mostly too light."}, "notes": ["The layers lie in the ab plane.", "A carrier's mass is the harmonic mean over directions.", "The distance to the next band is the least at one k-point, among the states within 0.1 eV of the edge.", "Spin–orbit coupling on its heavy atoms can change the masses markedly.", "The remaining notes are on the crystal's structure and ground state.", "The gap of a halide in r²SCAN+rVV10 is typically 25 to 35% too narrow, by our tests.", "With spin–orbit coupling a gap in r²SCAN+rVV10 is usually too narrow, so it needn't be nearer the real one than the gap without."], "caution": "The crystal's structure or ground state is in some doubt; see the notes after the results.", "values": {"electron_mass_mₑ": 0.21, "electron_masses_by_direction_mₑ": {"along c": 0.19, "along b": 0.2, "along a": 0.24}, "electron_mass_within_layers_mₑ": 0.22, "electron_density_of_states_mass_mₑ": 0.2, "effective_density_of_conduction_states_at_300_K_per_cm3": 2.2e+18, "conduction_bottom_at": "Γ", "distance_to_the_next_conduction_band_eV": 0.45, "hole_mass_mₑ": 1.2, "hole_masses_by_direction_mₑ": {"along b": 0.95, "along a": 0.97, "along c": 2.8}, "hole_mass_within_layers_mₑ": 0.96, "hole_density_of_states_mass_mₑ": 1.2, "effective_density_of_valence_states_at_300_K_per_cm3": 3.5e+19, "valence_top_at": "Γ", "distance_to_the_next_valence_band_eV": 0.0}, "structure": {"cell": {"a": 11.957, "b": 12.147, "c": 19.919}, "sites": [["Hg", "8f", 0, 0.0565, 0.1704], ["Hg", "8f", 0, 0.2324, 0.3285], ["Hg", "16g", 0.1647, 0.1045, 0.6724], ["As", "8f", 0, 0.105, 0.7507], ["I", "8e", 0.25, 0.1427, 0.25], ["I", "8f", 0, 0.0715, 0.4192], ["I", "8f", 0, 0.2168, 0.0795], ["I", "16g", 0.178, 0.111, 0.9217]], "relaxed_in": "r²SCAN+rVV10", "starting_structure": "a calculated one from the Materials Project"}, "ground_state": {"method": "r²SCAN+rVV10", "program": "dft", "energy_above_hull_meV_per_atom": 0, "magnetic_order": "none"}, "notes_on_the_results": {"notes": ["The remaining notes are on the crystal's structure and ground state.", "The ground state's band edges weren't searched for again with spin–orbit coupling, so its gap with that may be too wide."]}, "run_times": {"this_property": ["r²SCAN+rVV10 single point with band energies, 6 runs (40 atoms, 8 k-points): from 30 s (bands at 15 k-points) to 11 min (bands at 320 k-points) on 16 vCPUs (Intel Xeon), summing to 27 min.", "BoltzTraP2, band interpolation and Boltzmann transport (40 atoms, 15 bands, 296 irreducible k-points): 6 s on 4 vCPUs (Intel Xeon).", "Together these used 7.1 vCPU-hours."]}}